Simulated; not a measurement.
{"formula": "YbZn2", "space_group": "Imma", "property": "orbital make-up of the electronic states", "method": {"name": "r²SCAN, with Löwdin's projections of the states", "program": "our DFT code", "known_error": "In our tests on 61 crystals, our DFT code and VASP agreed within 0.05 eV on a centre and 1 point on a share nine times in ten, but another choice of orbitals often changes a share by 10 to 60% of itself, and typically moves a centre by 0.1 eV, or by 0.3 for an early metal's d and 0.7 for a metal's p."}, "notes": ["Our DFT code projects the states on free atoms' orbitals, made orthogonal by Löwdin's method, and our own script averages over energy, so counts and shares are approximate.", "A shell's centre is the mean energy of the middle 80% of its filled states, over all its element's atoms, and its marks are the means around their 10% and 90% points. Its count includes its share of the bonds, so a formally empty shell has one too.", "In our tests against measurement (in arXiv:1505.05245 and arXiv:2007.11150), r²SCAN put the d states of Zn and Cd 1.6 to 3.2 eV too high.", "Energies are from the Fermi level, and states are counted down to −12 eV, or −17 for Yb 5d and Zn 3d. A shell may have gaps between its marks, so its centre is a mean and needn't be a level. Weight in a distant band can pull a mark far out, and the centre too.", "Densities of states are of both spins, and are converged to about 5%, except beside narrow peaks and in dips. Those at the Fermi level are averaged over about 0.1 eV, so beside a steep edge they take in its tail.", "The rest of the states lies in shells that aren't named, such as most elements' outer s, or in no orbital, as between the atoms. Most metals' empty p shells aren't projected on, so their neighbours' counts and shares take in part of that weight.", "The d shell of Yb is wide enough to take in part of the neighbours' states, so its weight in the filled states and at the Fermi level can be too high.", "These states are calculated without spin–orbit coupling, which would split Yb 4f.", "The remaining notes are on the crystal's structure and ground state.", "r²SCAN binds trivalent Yb too weakly, by about 0.6 eV for each Yb atom beyond its usual error, and divalent YbCl₂ by 0.4, in our tests against measurement. It also puts Yb's filled 4f levels too high, which narrows the gap of a compound of divalent Yb or closes it."], "caution": "The crystal's structure or ground state is in some doubt; see the notes after the results.", "values": {"filled_shells": {"Yb 5d": {"electrons_per_atom": 2.6, "centre_eV": -2.62, "lower_mark_eV": -6.6, "upper_mark_eV": -0.3}, "Yb 4f": {"electrons_per_atom": 13.7, "centre_eV": -0.37, "lower_mark_eV": -0.5, "upper_mark_eV": -0.3}, "Zn 3d": {"electrons_per_atom": 9.9, "centre_eV": -7.38, "lower_mark_eV": -7.8, "upper_mark_eV": -6.9}}, "states_at_the_fermi_level_per_eV_per_atom": 0.85, "mean_states_per_eV_per_atom_in_ranges_from_the_fermi_level": {"−1.5 to 0 eV": 3.49, "−0.3 to 0 eV": 2.18, "0 to 0.3 eV": 0.69, "0 to 1.5 eV": 0.51}, "shares_at_the_fermi_level_percent": {"Yb 4f": 39, "Yb 5d": 33, "Zn 3d": 1, "the rest": 27}, "states_at_the_fermi_level_per_eV_per_atom_of_its_element": {"Yb 5d": 0.86, "Yb 4f": 1.01, "Zn 3d": 0.008}}, "structure": {"cell": {"a": 4.456, "b": 7.132, "c": 7.4}, "sites": [["Yb", "4e", 0, 0.25, 0.0463], ["Zn", "8h", 0, 0.0558, 0.6646]], "relaxed_in": "r²SCAN", "starting_structure": "a measured one from the Crystallography Open Database"}, "ground_state": {"method": "r²SCAN", "program": "our DFT code", "energy_above_hull_meV_per_atom": 0, "magnetic_order": "none"}, "notes_on_the_results": {"notes": ["Within 1.5 eV of the Fermi level the density of states, per eV and atom and averaged over about 0.1 eV, is highest (19.51) at −0.35 eV. It stays above half of that from −0.47 to −0.28 eV. Within 1.5 eV of the Fermi level it is lowest (0.33) at +1.10 eV.", "The remaining notes are on the crystal's structure and ground state.", "Its volume ends 7% smaller than in the measured structure from which it began, which is beyond the usual error.", "Learned potentials relaxed some other structures of this formula and put them higher, and DFT didn't calculate them, so one may still be lower.", "Spin–orbit coupling takes the ground state's density of states at the Fermi level from 0.85 to 1.41 per eV per atom. So large a change may come from a sharp peak, and is then unreliable."]}, "run_times": {"this_property": ["Our DFT code, r²SCAN single point with density of states (6 atoms, 9×9×9 k-mesh, 17×17×17 k-mesh for the density of states): 25 s on 16 vCPUs (AMD EPYC)."]}}